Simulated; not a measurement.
{"fragment": "Co(cyclo[CCHCHCHCH])", "formula": "CoC5H4", "face": "CoSi(100)", "about": "Part of a network of reactions for the thermal atomic layer deposition of CoSi on itself. The slab was cut from the crystal at rev-vdW-DF2's lattice (a = 4.419 Å), and is 7.5 Å thick, with its lowest 50% of atoms held and Co and Si outermost. In rev-vdW-DF2 it had the lowest surface energy, by only 1 to 3%, of 29 endings of 6 low-index faces that aren't polar, each in its smallest cell, at chemical potentials midway between those of the film's equilibria with its two neighbouring solids. In rev-vdW-DF2's tests of this slab with Cl, CO and an adatom, a finer k-mesh than the energies' moved an energy of adsorption by up to 0.008 eV (0.5%), a wider cell (where the site was the same) by 0.005 eV (0.3%), and more held layers by 0.01 eV (0.7%), where the percentages are of those energies' mean size. The clean slab has no moment in rev-vdW-DF2, but r²SCAN+rVV10 has a magnetic state that is 20 meV an atom lower, which isn't used.", "method": "Plane-wave PAW DFT. rev-vdW-DF2 made the structures and vibrations, from starts that learned potentials proposed, and r²SCAN+rVV10, optB88-vdW and RPBE are single points on those structures. optB88-vdW is close kin to rev-vdW-DF2, so their agreement shows little, and RPBE has no dispersion, so it binds large fragments too weakly. A star marks what is adsorbed. Each fragment is alone in its cell on a clean face, where a film that grows is crowded and rough. Energies are electronic, with no zero-point energy unless they say so. The slab is Co48Si48, with its lowest 48 atoms held, in a cell of 1.17 nm² by 25 Å, with a dipole correction. Its k-mesh is 2×2 shifted for structures and 3×3 for energies, which are extrapolated from a Gaussian smearing of 0.2 eV. Each energy had a search for lower electronic states. rev-vdW-DF2's also tested for a magnet, and the other methods have spin only where it found one. Free molecules and solids were relaxed in rev-vdW-DF2 too, in cells and meshes of their own, and each method has one cutoff for them and the slab. Atoms count as bonded within 1.22 times the sum of their covalent radii plus 0.1 Å, and hollows of different stacking aren't told apart. Wavenumbers are with the slab held still, so by the reduced mass the stretch of a bond to one of its atoms is too low, by up to about half where that atom is much the lighter.", "search": "The learned potential PET-MAD relaxed 112 starts, which were made by docking it at random sites. It then tried 96 changes to the lowest. Another learned potential relaxed 144 more starts. DFT relaxed 4 of the proposed structures.", "known_errors": ["Against 9 binding energies of H, O and small molecules on Ru, Rh and Ir, derived from measurements, the mean absolute error was 0.33 eV (29% of the mean size) in rev-vdW-DF2, 0.49 (43%) in r²SCAN+rVV10, 0.33 (29%) in optB88-vdW and 0.29 (25%) in RPBE. In rev-vdW-DF2, all of them were too strong. RPBE's error is mostly that of NH₃ and two alkanes, which it binds too weakly or not at all. In rev-vdW-DF2, 7 differences between them of over 0.2 eV (0.61 on average) were 25% off, and 100% had the right sign. So rev-vdW-DF2 missed our pass mark (0.2 eV and 25%, with differences under 50% off and 85% right in sign). Trends between faces are barely tested. No measured case had a halogen, a precursor or a large ligand, or was on Mo or a compound.", "In all 26 whole reactions that were checked against tabulated enthalpies (of metal halides, carbonyls and RuO₄), all four methods put the way from the gaseous precursor to the film too far uphill, by a mean 1.6 to 1.9 eV a molecule (47% to 57% of the mean size). Their spread doesn't show this error, and how it's shared among the steps is unknown.", "A random 75 early fragments were searched again, about three times as hard and from another seed. In rev-vdW-DF2 that found a state over 0.1 eV lower (3% of a mean formation energy) in 6 of them, by at most 0.8 eV. The larger ones among them had had about 50 to 65 starts on PET-MAD, where later ones have 112."], "formation_energy_eV": {"reaction": "Co(solid) + 5 CH4(g) → Co(cyclo[CCHCHCHCH])* + 8 H2(g)", "rev-vdW-DF2": 5.13, "r²SCAN+rVV10": 5.93, "optB88-vdW": 5.16, "RPBE": 6.59, "range": "1.46 eV, 26% of their mean size (0.80 eV without RPBE)", "signs": "agree"}, "in_rev-vdW-DF2": {"bonded": "Co to 3 Co and 2 Si; C to 1 Co", "bonds_to_the_slab_Å": {"Co1–Si(s)": [2.21, 2.21], "Co1–Co(s)": [2.6, 2.61, 2.71], "C2–Co(s)": [1.92]}, "own_bonds_Å": {"Co1–C2": 2.02, "Co1–C3": 2.07, "C2–C3": 1.46, "Co1–C5": 2.1, "C3–C5": 1.42, "Co1–C7": 2.1, "C5–C7": 1.43, "Co1–C9": 2.08, "C2–C9": 1.45, "C7–C9": 1.42}, "bader_charge_e": -0.44, "bader_charges_e": {"Co1": 0.05, "C2": -0.28, "C3": -0.11, "C5": -0.1, "C7": -0.11, "C9": -0.1}, "work_function_eV": {"clean": 4.79, "with_it": 4.51}, "d_band_centre_of_the_bonded_atoms_when_clean_eV": -1.15, "largest_move_of_a_slab_atom_Å": 0.21, "wavenumbers_cm-1": "86 127 140 166 206 262 361 367 435 562 632 792 800 816 822 859 883 990 1018 1040 1096 1143 1257 1306 1375 1375 3095 3115 3127 3140", "poses_and_their_eV_above_it_on_the_structures_mesh": [["Co to 3 Co and 2 Si; C to 1 Co", 0.0], ["Co to 3 Co and 2 Si; C to 1 Co", 0.07], ["Co to 2 Co and 2 Si; C to 1 Si; C to 1 Co", 0.14], ["Co to 2 Co and 2 Si; C to 1 Si", 0.21]], "structure_Å": "Co1 0.00 0.00 1.18; C2 -0.77 -1.70 1.95; C3 -1.46 -0.56 2.53; H4 -2.52 -0.33 2.41; C5 -0.53 0.29 3.19; H6 -0.75 1.23 3.68; C7 0.76 -0.33 3.10; H8 1.69 0.06 3.51; C9 0.61 -1.56 2.40; H10 1.41 -2.25 2.16; Co(s) -1.60 0.19 -0.88; Si(s) 0.60 -0.79 -0.80; Si(s) 0.02 1.95 0.15; Co(s) 2.17 0.78 -0.02; Co(s) -0.96 -2.31 0.14"}, "run_times": ["a search for a fragment's poses with the learned potential PET-MAD (106 atoms): 791 s on 16 vCPUs (AMD EPYC).", "relaxations with a learned potential, and not DFT (106 atoms): 29 s on one shared H100.", "rev-vdW-DF2 relaxation of a slab, 5 runs (96 to 106 atoms): 26 to 768 s each on 16 vCPUs (AMD EPYC).", "rev-vdW-DF2 single point on a slab, with a search for lower electronic states, 3 runs (96 to 106 atoms): 18 to 722 s each on 16 vCPUs (AMD EPYC).", "r²SCAN+rVV10 single point on a slab, with a search for lower electronic states, 2 runs (96 to 106 atoms): 173 to 210 s each on 16 vCPUs (AMD EPYC).", "optB88-vdW single point on a slab, with a search for lower electronic states, 2 runs (96 to 106 atoms): 42 to 49 s each on 16 vCPUs (AMD EPYC).", "RPBE single point on a slab, with a search for lower electronic states, 2 runs (96 to 106 atoms): 36 to 60 s each on 16 vCPUs (AMD EPYC).", "rev-vdW-DF2 force constants of an adsorbate by finite differences in the DFT code, 2 runs (106 atoms): 713 to 766 s each on 16 vCPUs (AMD EPYC)."]}